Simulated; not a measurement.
{"formula": "K6HgO2", "space_group": "P-31m", "property": "plasma frequency and Fermi velocity", "method": {"name": "r²SCAN+rVV10", "program": "The DFT code and BoltzTraP2 26.3.1", "known_error": "In our tests on 28 metals, its plasma frequencies missed the measured ones by 13% in the median and were mostly too high, most of all in the magnets Fe and FeSn, at 1.7 and 2.6 times the measured."}, "notes": ["BoltzTraP2 interpolated the bands from 640 irreducible k-points. The sums over the Fermi surface are at 300 K, without spin–orbit coupling. The plasma frequency is Drude's, unscreened. All electrons are taken to have one mean free path λ, which isn't calculated. Correlations that make electrons heavier are left out."], "structure": {"cell": {"a": 7.016, "c": 7.495}, "sites": [["K", "6k", 0.4015, 0, 0.3037], ["Hg", "1a", 0, 0, 0], ["O", "2d", "1/3", "2/3", 0.5]], "relaxed_in": "r²SCAN+rVV10", "starting_structure": "a calculated one from the Alexandria database"}, "values": {"plasma_frequency_eV": 1.28, "rms_fermi_velocity_1e5_m_per_s": 2.69, "resistivity_times_mean_free_path_1e-16_ohm_m2": 85.2, "lowest_plasma_frequency_eV": 1.18, "highest_plasma_frequency_eV": 1.33, "resistivity_times_mean_free_path_along_best_axis_1e-16_ohm_m2": 79.4, "resistivity_times_mean_free_path_along_worst_axis_1e-16_ohm_m2": 100}, "ground_state": {"method": "r²SCAN+rVV10", "program": "dft", "energy_above_hull_meV_per_atom": 74, "magnetic_order": "none"}, "notes_on_the_results": {"notes": ["The plasma frequency is 1.33 eV in the ab plane and 1.18 along c, with a root mean square of 1.28. On their own k-mesh, these sums have 0.31 states per eV and atom at the Fermi level.", "The resistivity times λ is 79.4 × 10⁻¹⁶ Ω m² in the ab plane and 100 along c, with a harmonic mean of 85.2."]}, "run_times": {"this_property": ["r²SCAN+rVV10 single point with band energies, 7 runs (9 atoms, 150 k-points): from 10 s (bands at 44 k-points) to 27 s (bands at 640 k-points) on 16 vCPUs (Intel Xeon), summing to 2.1 min.", "BoltzTraP2, band interpolation and Boltzmann transport, 4 runs (9 atoms, 3 bands): from 2 s (231 irreducible k-points) to 4 s (640 irreducible k-points) on 4 vCPUs (Intel Xeon), summing to 12 s.", "Together these used 34 vCPU-minutes."]}}